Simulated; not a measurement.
{"material": "Pd(001) on Pd-ended PdCoO₂(0001) (delafossite structure)", "family": "metal films on metallic oxides", "design": {"metal": "Pd(001)", "substrate": "PdCoO2(0001):Pd"}, "interface": "Pd(001) on Pd-ended PdCoO₂(0001) (delafossite structure)", "metal_structure": "fcc", "model": "A clean film on a clean face, at 0 K. It is strained to a common cell with at least six of its atoms to a layer, and never to a smaller one or a multiple of that, even where the two lattices match, so it usually meets the face at many different sites. The work of adhesion is the work to part them, or twice the metal's surface energy if that is less. The contact angle follows from it by the Young–Dupré equation.", "method": "r²SCAN+rVV10 with PAW at 450 eV, in the DFT code. The learned potential PET-MAD searched for the face's reconstruction and the film's placing, and DFT relaxed the lowest that it found, with the ceramic's lower half held and the film's outer layers rigid. There is no dipole correction. Each material's crystal and surface energy, and an insulator's band edges, were calculated once beforehand, and aren't among this design's timed runs.", "check_against_measurements": {"summary": "No measurement of wetting was found for these crystals, so the values are unchecked. On insulating oxides and halides, the same method's changes were 0.73 J/m² off, against 0.84 for predicting none.", "properties": {}}, "warnings": ["This face's ending names its highest atoms, or an ionic crystal's highest cation, which needn't make up its whole outer plane."], "caution": "Some of these results are doubtful; see the notes after them.", "work_of_adhesion_J_per_m2": 3.98, "work_to_part_J_per_m2": 3.98, "work_to_part_before_sides_relax_J_per_m2": 4.03, "work_to_part_by_PET_MAD_J_per_m2": 3.26, "given_back_as_sides_relax_J_per_m2": {"film": 0.02, "ceramic": 0.02}, "contact_angle_degrees": 26, "metal_surface_energy_J_per_m2": 2.1, "ceramic_surface_energy_mean_of_both_faces_J_per_m2": 2.5, "first_layer_above_highest_ceramic_atom_angstrom": 2.21, "first_layer_to_nearest_ceramic_atom": {"Pd–Pd": {"least_angstrom": 2.45, "mean_angstrom": 2.56, "film_atoms": 11, "film_atoms_near_the_least": 11, "near_means_within_angstrom": 0.35}, "Pd–O": {"least_angstrom": 4.47, "mean_angstrom": 4.49, "film_atoms": 11, "film_atoms_near_the_least": 11, "near_means_within_angstrom": 0.35}, "Pd–Co": {"least_angstrom": 5.26, "mean_angstrom": 5.4, "film_atoms": 11, "film_atoms_near_the_least": 10, "near_means_within_angstrom": 0.35}}, "in_the_top_angstrom_of_a_cell_of_the_bare_face": "1 Pd", "area_angstrom2": 82.3, "film_principal_strains": [0.0225, -0.034], "angle_as_laid_between_film_shortest_in_plane_bond_and_face_shortest_repeat_degrees": 13.9, "k_mesh": [3, 3, 1], "crystals": ["PdCoO₂ is indexed in R-3m, with a = 2.814 Å, c = 17.721 Å, as DFT relaxed it. It started from the Materials Project's entry mp-18919, which PET-MAD relaxed first."], "structure_relaxed_by_PET_MAD": {"cell_angstrom": [[-4.221, 7.31, 0.0], [-7.034, -7.31, 0.0], [0.0, 0.0, 29.058]], "elements": ["Pd", "Pd", "Pd", "Pd", "Pd", "Pd", "Pd", "Pd", "Pd", "Pd", "Pd", "Pd", "O", "O", "O", "O", "O", "O", "O", "O", "O", "O", "O", "O", "Co", "Co", "Co", "Co", "Co", "Co", "Co", "Co", "Co", "Co", "Co", "Co", "O", "O", "O", "O", "O", "O", "O", "O", "O", "O", "O", "O", "Pd", "Pd", "Pd", "Pd", "Pd", "Pd", "Pd", "Pd", "Pd", "Pd", "Pd", "Pd", "O", "O", "O", "O", "O", "O", "O", "O", "O", "O", "O", "O", "Co", "Co", "Co", "Co", "Co", "Co", "Co", "Co", "Co", "Co", "Co", "Co", "O", "O", "O", "O", "O", "O", "O", "O", "O", "O", "O", "O", "Pd", "Pd", "Pd", "Pd", "Pd", "Pd", "Pd", "Pd", "Pd", "Pd", "Pd", "Pd", "Pd", "Pd", "Pd", "Pd", "Pd", "Pd", "Pd", "Pd", "Pd", "Pd", "Pd", "Pd", "Pd", "Pd", "Pd", "Pd", "Pd", "Pd", "Pd", "Pd", "Pd", "Pd", "Pd", "Pd", "Pd", "Pd", "Pd", "Pd", "Pd", "Pd", "Pd", "Pd"], "positions_angstrom": [[-6.995, -0.81, 15.316], [-5.609, 1.552, 15.307], [-4.265, 4.047, 15.412], [-5.681, -3.261, 15.315], [-4.161, -0.865, 15.376], [-2.811, 1.629, 15.32], [-8.511, -3.197, 15.37], [-8.445, 1.62, 15.276], [-7.063, 3.988, 15.374], [-1.372, -0.796, 15.421], [-7.053, -5.618, 15.303], [-9.832, -0.748, 15.372], [-7.028, -0.81, 13.257], [-5.625, 1.608, 13.258], [-4.236, 4.059, 13.296], [-5.642, -3.25, 13.258], [-4.207, -0.827, 13.277], [-2.815, 1.628, 13.268], [-8.46, -3.232, 13.277], [-8.446, 1.627, 13.244], [-7.044, 4.041, 13.282], [-1.397, -0.807, 13.297], [-7.042, -5.662, 13.257], [-9.847, -0.789, 13.281], [-8.445, 0.002, 12.309], [-7.034, 2.433, 12.31], [-5.632, 4.874, 12.341], [-7.046, -2.434, 12.314], [-5.62, -0.008, 12.311], [-4.225, 2.439, 12.322], [-9.863, -2.428, 12.334], [-5.636, -4.869, 12.302], [-4.22, -2.442, 12.322], [-2.81, -0.003, 12.328], [-8.453, -4.862, 12.316], [-11.261, 0.007, 12.326], [-8.455, -1.624, 11.358], [-7.029, 0.807, 11.35], [-5.627, 3.254, 11.362], [-7.046, -4.055, 11.352], [-5.626, -1.632, 11.355], [-4.212, 0.811, 11.358], [-2.826, 3.262, 11.362], [-9.854, 0.813, 11.353], [-4.22, -4.062, 11.352], [-2.811, -1.627, 11.366], [-1.411, 0.818, 11.36], [-4.232, 5.691, 11.369], [-8.441, -1.624, 9.357], [-7.034, 0.812, 9.357], [-5.627, 3.249, 9.357], [-7.034, -4.061, 9.357], [-5.627, -1.624, 9.357], [-4.22, 0.812, 9.357], [-2.814, 3.249, 9.357], [-9.848, 0.812, 9.357], [-4.221, -4.061, 9.357], [-2.814, -1.624, 9.357], [-1.407, 0.812, 9.357], [-4.22, 5.686, 9.357], [-8.435, -1.63, 7.378], [-7.028, 0.807, 7.378], [-5.622, 3.243, 7.378], [-7.028, -4.067, 7.378], [-5.622, -1.63, 7.378], [-4.215, 0.807, 7.378], [-2.808, 3.243, 7.378], [-9.842, 0.807, 7.378], [-4.215, -4.067, 7.378], [-2.808, -1.63, 7.378], [-1.401, 0.807, 7.378], [-4.215, 5.68, 7.378], [-7.027, -0.819, 6.389], [-5.62, 1.618, 6.389], [-4.214, 4.055, 6.389], [-5.62, -3.255, 6.389], [-4.214, -0.819, 6.389], [-2.807, 1.618, 6.389], [-8.434, -3.255, 6.389], [-8.434, 1.618, 6.389], [-7.027, 4.055, 6.389], [-1.4, -0.819, 6.389], [-7.027, -5.692, 6.389], [-9.841, -0.819, 6.389], [-8.434, -0.006, 5.5], [-7.027, 2.43, 5.5], [-5.62, 4.867, 5.5], [-7.027, -2.443, 5.5], [-5.62, -0.006, 5.5], [-4.213, 2.43, 5.5], [-9.841, -2.443, 5.5], [-5.62, -4.88, 5.5], [-4.213, -2.443, 5.5], [-2.807, -0.006, 5.5], [-8.434, -4.88, 5.5], [-11.248, -0.006, 5.5], [-7.289, -3.763, 17.583], [-3.024, 2.964, 17.587], [-2.681, 0.293, 17.583], [-5.436, -0.286, 17.574], [-8.079, -1.087, 17.615], [-10.687, -1.762, 17.627], [-5.805, 2.41, 17.666], [-8.49, 1.63, 17.747], [-6.951, -6.463, 17.667], [-6.263, 5.025, 17.633], [-4.647, -2.958, 17.623], [-5.865, -4.682, 19.646], [-8.546, -5.365, 19.597], [-1.028, -0.704, 19.637], [-3.714, -1.326, 19.611], [-6.368, -2.025, 19.583], [-9.023, -2.725, 19.608], [-4.2, 1.311, 19.594], [-6.878, 0.629, 19.638], [-9.578, -0.07, 19.65], [-4.675, 3.961, 19.635], [-7.382, 3.325, 19.654], [-7.458, -3.689, 21.612], [-3.109, 2.957, 21.612], [-2.598, 0.299, 21.612], [-5.284, -0.366, 21.612], [-7.969, -1.03, 21.612], [-10.655, -1.695, 21.612], [-5.795, 2.292, 21.612], [-8.481, 1.628, 21.612], [-6.946, -6.347, 21.612], [-6.307, 4.951, 21.612], [-4.772, -3.024, 21.612], [-5.859, -4.686, 23.558], [-8.545, -5.35, 23.558], [-0.999, -0.698, 23.558], [-3.685, -1.363, 23.558], [-6.371, -2.027, 23.558], [-9.057, -2.692, 23.558], [-4.196, 1.296, 23.558], [-6.882, 0.631, 23.558], [-9.568, -0.034, 23.558], [-4.708, 3.954, 23.558], [-7.394, 3.289, 23.558]]}, "structure_relaxed_by_DFT": {"cell_angstrom": [[-4.221, 7.31, 0.0], [-7.034, -7.31, 0.0], [0.0, 0.0, 29.058]], "elements": ["Pd", "Pd", "Pd", "Pd", "Pd", "Pd", "Pd", "Pd", "Pd", "Pd", "Pd", "Pd", "O", "O", "O", "O", "O", "O", "O", "O", "O", "O", "O", "O", "Co", "Co", "Co", "Co", "Co", "Co", "Co", "Co", "Co", "Co", "Co", "Co", "O", "O", "O", "O", "O", "O", "O", "O", "O", "O", "O", "O", "Pd", "Pd", "Pd", "Pd", "Pd", "Pd", "Pd", "Pd", "Pd", "Pd", "Pd", "Pd", "O", "O", "O", "O", "O", "O", "O", "O", "O", "O", "O", "O", "Co", "Co", "Co", "Co", "Co", "Co", "Co", "Co", "Co", "Co", "Co", "Co", "O", "O", "O", "O", "O", "O", "O", "O", "O", "O", "O", "O", "Pd", "Pd", "Pd", "Pd", "Pd", "Pd", "Pd", "Pd", "Pd", "Pd", "Pd", "Pd", "Pd", "Pd", "Pd", "Pd", "Pd", "Pd", "Pd", "Pd", "Pd", "Pd", "Pd", "Pd", "Pd", "Pd", "Pd", "Pd", "Pd", "Pd", "Pd", "Pd", "Pd", "Pd", "Pd", "Pd", "Pd", "Pd", "Pd", "Pd", "Pd", "Pd", "Pd", "Pd"], "positions_angstrom": [[-6.98, -0.805, 15.31], [-5.618, 1.576, 15.291], [-4.256, 4.037, 15.402], [-5.687, -3.259, 15.306], [-4.166, -0.845, 15.351], [-2.814, 1.625, 15.314], [-8.494, -3.219, 15.338], [-8.444, 1.624, 15.266], [-7.076, 4.008, 15.359], [-1.365, -0.797, 15.416], [-7.047, -5.637, 15.29], [-9.803, -0.766, 15.36], [-7.026, -0.81, 13.258], [-5.624, 1.611, 13.255], [-4.234, 4.062, 13.304], [-5.644, -3.25, 13.257], [-4.206, -0.825, 13.281], [-2.814, 1.63, 13.269], [-8.46, -3.234, 13.276], [-8.444, 1.628, 13.238], [-7.044, 4.044, 13.287], [-1.396, -0.808, 13.308], [-7.041, -5.664, 13.254], [-9.844, -0.792, 13.286], [-8.443, 0.002, 12.307], [-7.033, 2.436, 12.307], [-5.63, 4.875, 12.339], [-7.042, -2.432, 12.31], [-5.619, -0.005, 12.308], [-4.222, 2.441, 12.32], [-9.86, -2.427, 12.33], [-5.634, -4.868, 12.3], [-4.219, -2.44, 12.319], [-2.808, -0.003, 12.326], [-8.45, -4.863, 12.313], [-11.259, 0.005, 12.325], [-8.454, -1.623, 11.353], [-7.028, 0.808, 11.344], [-5.626, 3.258, 11.357], [-7.046, -4.053, 11.347], [-5.625, -1.629, 11.35], [-4.21, 0.812, 11.352], [-2.825, 3.263, 11.357], [-9.854, 0.811, 11.348], [-4.219, -4.058, 11.347], [-2.81, -1.625, 11.361], [-1.41, 0.816, 11.356], [-4.232, 5.691, 11.365], [-8.441, -1.624, 9.357], [-7.034, 0.812, 9.357], [-5.627, 3.249, 9.357], [-7.034, -4.061, 9.357], [-5.627, -1.624, 9.357], [-4.22, 0.812, 9.357], [-2.814, 3.249, 9.357], [-9.848, 0.812, 9.357], [-4.221, -4.061, 9.357], [-2.814, -1.624, 9.357], [-1.407, 0.812, 9.357], [-4.22, 5.686, 9.357], [-8.435, -1.63, 7.378], [-7.028, 0.807, 7.378], [-5.622, 3.243, 7.378], [-7.028, -4.067, 7.378], [-5.622, -1.63, 7.378], [-4.215, 0.807, 7.378], [-2.808, 3.243, 7.378], [-9.842, 0.807, 7.378], [-4.215, -4.067, 7.378], [-2.808, -1.63, 7.378], [-1.401, 0.807, 7.378], [-4.215, 5.68, 7.378], [-7.027, -0.819, 6.389], [-5.62, 1.618, 6.389], [-4.214, 4.055, 6.389], [-5.62, -3.255, 6.389], [-4.214, -0.819, 6.389], [-2.807, 1.618, 6.389], [-8.434, -3.255, 6.389], [-8.434, 1.618, 6.389], [-7.027, 4.055, 6.389], [-1.4, -0.819, 6.389], [-7.027, -5.692, 6.389], [-9.841, -0.819, 6.389], [-8.434, -0.006, 5.5], [-7.027, 2.43, 5.5], [-5.62, 4.867, 5.5], [-7.027, -2.443, 5.5], [-5.62, -0.006, 5.5], [-4.213, 2.43, 5.5], [-9.841, -2.443, 5.5], [-5.62, -4.88, 5.5], [-4.213, -2.443, 5.5], [-2.807, -0.006, 5.5], [-8.434, -4.88, 5.5], [-11.248, -0.006, 5.5], [-7.364, -3.714, 17.584], [-3.082, 2.97, 17.577], [-2.615, 0.286, 17.577], [-5.367, -0.333, 17.578], [-8.062, -1.042, 17.609], [-10.696, -1.724, 17.621], [-5.82, 2.357, 17.662], [-8.485, 1.632, 17.719], [-6.926, -6.406, 17.667], [-6.27, 4.985, 17.632], [-4.678, -3.004, 17.619], [-5.872, -4.675, 19.606], [-8.554, -5.352, 19.564], [-1.025, -0.698, 19.604], [-3.709, -1.337, 19.578], [-6.372, -2.024, 19.559], [-9.034, -2.713, 19.572], [-4.19, 1.301, 19.559], [-6.87, 0.623, 19.601], [-9.573, -0.058, 19.624], [-4.679, 3.956, 19.601], [-7.385, 3.313, 19.627], [-7.457, -3.687, 21.555], [-3.109, 2.958, 21.555], [-2.597, 0.3, 21.555], [-5.283, -0.364, 21.555], [-7.969, -1.029, 21.555], [-10.655, -1.694, 21.555], [-5.795, 2.294, 21.555], [-8.48, 1.629, 21.555], [-6.946, -6.346, 21.555], [-6.306, 4.952, 21.555], [-4.772, -3.023, 21.555], [-5.859, -4.684, 23.5], [-8.544, -5.349, 23.5], [-0.999, -0.697, 23.5], [-3.684, -1.361, 23.5], [-6.37, -2.026, 23.5], [-9.056, -2.69, 23.5], [-4.196, 1.297, 23.5], [-6.882, 0.632, 23.5], [-9.568, -0.032, 23.5], [-4.708, 3.955, 23.5], [-7.393, 3.291, 23.5]]}, "notes_on_the_results": {"known_limit": "There is no Hubbard U, and no spin unless the metal is a magnet, so the oxide's metal ions at the cut face may be poorly described. "}, "run_times": ["search of a film's placings with PET-MAD (140 atoms): 53 s on 16 vCPUs (Intel Xeon).", "r²SCAN+rVV10 relaxation of a slab, 5 runs (44 to 140 atoms): 52 to 352 s each on 16 vCPUs (AMD EPYC, Intel Xeon)."]}